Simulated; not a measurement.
{"property": "capture of carriers at a defect's level", "host": "Hf₀.₅Zr₀.₅O₂ in hafnia's polar orthorhombic form, with Hf and Zr in alternate (001) planes", "formula": "HfZrO4", "space_group": "Pc", "defect": "N on a site of O next to Si on a site of Hf", "symbol": "N_O–Si_Hf", "level": "(+1/0)", "lies_on": "site 3 of O's 4 kinds (2 Hf and 2 Zr at a mean 2.19 Å in the crystal)", "method": "Every value is calculated by DFT, and not measured, in our plane-wave PAW DFT code. Each is under its method's name: the screened hybrid HSE06; DD-r²SCAN, which is r²SCAN with a share of 1/ε∞ = 0.205 of unscreened exact exchange; the middle-range hybrid HISS; or plain r²SCAN, whose gap is too narrow. The cell has 144 sites, on r²SCAN's lattice, with one mean-value k-point and smooth cutoffs centred on 510 eV (HSE06 and HISS) and 540 eV (DD-r²SCAN and r²SCAN). Each charge's start came from a search of many sites, shapes and spins in r²SCAN and HSE06, on an earlier build. HSE06 relaxed those starts. To find two states that a downhill path joins, one charge's structure is then given the other charge and relaxed. Each method relaxed both states at those spins, and followed each along the line through the minima, with closed shells kept unpolarised. Lower electronic states were searched for at both minima's structures, and not at the other points. The points take a looser SCF tolerance than the default, which moved a test's energy by under 0.2 meV. Where the carrier leaves its orbital on the defect, the difference of the two curves is extended as a straight line. Levels have Kumagai and Oba's correction (Phys. Rev. B 89, 195205), and count from that method's own band edges. The ions beyond the cell are added, as a second vibration that a point charge displaces, to the relaxation energies, Huang–Rhys factors, light, barriers and cross-sections. Cross-sections follow Alkauskas, Yan and Van de Walle (Phys. Rev. B 90, 075202), on each method's anharmonic curves. All take HSE06's electron–phonon coupling with the bands within 26 meV of the edge, uncorrected for the cell's charge, and a point charge's Sommerfeld factor at HSE06's harmonic mean mass. That analysis is by our own code. There is no spin–orbit coupling, dispersion term, vibrational entropy or narrowing of the gap by vibrations.", "lab_check": {"result": "This kind missed most of the marks that were set before it was compared with measurements. Only its levels passed. The figures are HSE06's, mostly for Si, Ge and GaN, and no gate oxide or silicon nitride was checked.", "levels": "Passed in HSE06 and DD-r²SCAN, and missed in the other two. 55 of 57 were found, and missed by 0.13 eV on average (10% of the gap), and by up to 0.67. DD-r²SCAN's missed by 0.13, HISS's by 0.18 and r²SCAN's by 0.28. Differences within a host missed by 0.14 eV, which is 90% of their mean size, though those over 0.2 eV had the right sign in 93% of pairs. The only three in oxides (Ga₂O₃ and ZnO) were all about 0.4 eV too shallow (34 to 71% of their depth). HSE06's gaps of GaN and AlN are 8% too narrow, and the other hybrids' 5 to 16% too wide. Oxides' gaps may be further off.", "relaxation_energies": "Missed. 20 were too large by 0.17 eV on average (53% of the measured mean), as an offset and not a factor, and the other hybrids' were larger still. In GaN about 0.07 eV of that comes from how the measured ones are defined. Changes within a host were good to 28%, and those over 0.1 eV had the right sign in 96% of pairs. Ten phonon energies were 37% too low, largely as they leave out the ions beyond the cell.", "light": "Missed. All 16 energies were too low, by 0.45 eV on average (17%; DD-r²SCAN's missed by 12% and HISS's by 11%) and by up to 1.3 in ZnO, though changes over 0.2 eV within a host all had the right sign. Ten widths in GaN were within 11% on average, but their order was unreliable.", "cross_sections": "Missed badly. 30 of 44 got a value. The 16 that release under three times their relaxation energy were off by a median factor of 10, and by up to 10⁵. The other 14 were off by a median factor of about 6,000, and by up to 10¹⁰ or more, nearly all too low, as were all 7 at attractive centres.", "barriers": "Missed. The cross-sections' own had a value for only 11, which missed by 0.02 eV on average, or as much as their size. Of the 16 classical barriers on the curves, 8 were under 0.1 eV, and the rest were 0.12 to 2.3 eV. So a high barrier or a small cross-section here doesn't show that the real capture is slow."}, "known_error": "A random sample, of 69 levels of 25 defects, was repeated in HSE06 in a cell about twice as large, at one k-point. In gaps over 2 eV the levels moved by 0.3% of the gap on average, the relaxation energies by 1.5% of their mean and the barriers by 5% of theirs. In narrower gaps those were 1.3%, 7% and 27%, the last mostly in a few cases. Cross-sections typically moved under twofold, but at worst by over 10⁵ (in Ge). By the later, fuller set of those repeats, about one in nine distances between the minima, and one in seven Huang–Rhys factors, moved by 10% or more. Searching 26 crossings in all coordinates changed their barriers by about 20% of their mean, and lowered 5 by over 0.1 eV. In a small cell, VASP's HSE06 repeated 172 sums of the two relaxation energies to 0.3% of their mean in the wider gaps, and to 0.5% in the narrower. In one more it ended in another electronic state, and was 55% higher. A barrier that rests on an extended curve is rough. Searching 61 defects again, with three times the random moves, found a lower state at 7 of their 183 stable charges (4%).", "definitions": "Q is the mass-weighted distance along the straight line from the higher charge's minimum (x = 0) to the lower's (x = 1). A charge's relaxation energy is its energy at the other's structure above its own minimum. Its phonon energy is from the cell's curvature along Q about that minimum, and its Huang–Rhys factor counts the phonons in its relaxation. A barrier on the curves is the least classical energy at which the two states meet, with the carrier at its band's edge. Tunnelling or a crossing off the line can make a real activation energy far lower, and a repulsive centre's field adds to it. Marcus's is (released − λ)²/4λ, for the mean relaxation energy λ, where the two are within twofold. A capture is inverted if it releases more than the final charge's relaxation energy. Light's energies are vertical ones, between the level and that band's edge. They're given where they lie in the gap and both charges keep the carrier on the defect, and don't show that it glows. A width is at half height, for a Gaussian. It takes one vibration along the line for all those in the cell, and so is narrower than they would give wherever soft and stiff ones both take part. A cross-section is for direct capture by many phonons alone, into one final structure, and is the coefficient over √(3kT/m), with the density-of-states mass. It leaves out capture through excited or hydrogen-like states, other vibrations, Auger capture and light, so a real one can be far larger. The carrier is taken to be in its band, though many oxides trap holes by themselves. A host's atom between the sites, with an empty site beside it, has sometimes just swung aside by about 1 Å, with its bonds whole. A small v is a vacancy.", "notes_with_values_in_HSE06_unless_they_name_another_method": ["In this host HSE06 traps a hole with no defect, about 0.35 eV from its band's edge. So a defect binds one only by as much as its level is deeper than that.", "Some of these results are doubtful; see the notes after them."], "band_gap_eV": {"HSE06": 5.62, "DD-r²SCAN": 6.33, "HISS": 6.49, "r²SCAN": 4.47}, "level_above_valence_band_eV": {"HSE06": 2.6, "DD-r²SCAN": 2.75, "HISS": 3.13, "r²SCAN": 1.6}, "distance_between_the_minima_u½Å": {"HSE06": 4.29, "DD-r²SCAN": 4.38, "HISS": 4.47, "r²SCAN": 4.12}, "longest_move_of_an_atom_Å": {"HSE06": 0.69, "DD-r²SCAN": 0.69, "HISS": 0.72, "r²SCAN": 0.65}, "part_of_each_relaxation_energy_from_ions_beyond_the_cell_eV": 0.29, "states": [{"charge": 1, "net_spin_μB": 0, "structure_in_HSE06": "One N lies between the sites, with 1 O at 1.49 Å, 1 Si at 1.78 Å, 1 Zr at 2.31 Å and 1 Hf at 2.58 Å. One Si lies 0.47 Å from a 7-fold site of Hf, with 3 O at 1.65 to 1.68 Å and 1 N at 1.78 Å. A 4-fold site of O is empty, 1.14 Å from the N and 2.60 Å from the Si. Those two atoms are 1.78 Å apart.", "relaxation_energy_eV": {"HSE06": 2.74, "DD-r²SCAN": 2.79, "HISS": 3.17, "r²SCAN": 2.09}, "phonon_energy_meV": {"HSE06": 62, "DD-r²SCAN": 62, "HISS": 67, "r²SCAN": 57}, "Huang_Rhys_factor": {"HSE06": 43.0, "DD-r²SCAN": 44.0, "HISS": 46.0, "r²SCAN": 35.0}}, {"charge": 0, "net_spin_μB": 1, "structure_in_HSE06": "One N lies 0.63 Å from a 4-fold site of O, with 1 Si at 1.80 Å, 8 O at 2.36 to 2.92 Å, 2 Zr at 2.37 to 2.51 Å and 1 Hf at 2.46 Å. One Si lies on a 7-fold site of Hf, with 3 O at 1.67 to 1.72 Å and 1 N at 1.80 Å. Those two atoms are 1.80 Å apart. Only an atom's twelve nearest neighbours are counted, and others may be as near as the last.", "relaxation_is_a_rough_one_from_an_extended_curve_in": "HSE06, DD-r²SCAN, HISS and r²SCAN", "relaxation_energy_eV": {"HSE06": 3.67, "DD-r²SCAN": 3.95, "HISS": 4.2, "r²SCAN": 3.46}, "phonon_energy_meV": {"HSE06": 39, "DD-r²SCAN": 38, "HISS": 39, "r²SCAN": 39}, "Huang_Rhys_factor": {"HSE06": 91.0, "DD-r²SCAN": 99.0, "HISS": 100.0, "r²SCAN": 85.0}}], "electron_capture": {"reaction": "N_O–Si_Hf(+1) + e⁻ → N_O–Si_Hf(0)", "centre": "attractive", "energy_released_eV": {"HSE06": 3.02, "DD-r²SCAN": 3.58, "HISS": 3.37, "r²SCAN": 2.87}, "barrier_rests_on_an_extended_curve_in": "HSE06, DD-r²SCAN, HISS and r²SCAN", "barrier_on_the_curves_eV": {"HSE06": 0.05, "DD-r²SCAN": 0.01, "HISS": 0.07, "r²SCAN": 0.04}, "Marcus's_barrier_eV": {"HSE06": 0.0, "DD-r²SCAN": 0.0, "HISS": 0.01, "r²SCAN": 0.0}, "doubts_on_the_cross_section": "A value over 2.4e-14 cm² passes what s-wave scattering allows at 300 K, so it only shows that the capture is very fast.", "direct_multiphonon_cross_section_at_300_K_cm²": {"HSE06": 2e-14, "DD-r²SCAN": 6.1e-14, "HISS": 1.1e-14, "r²SCAN": 2.5e-14}, "its_range_among_the_hybrids_in_decades": 0.7, "in_HSE06": {"coupling_eV_per_u½Å": 0.017, "coupling_taken_at": "N_O–Si_Hf(0)", "Sommerfeld_factor_at_300_K": 9.2, "coefficient_at_300_K_cm³_per_s": 1.7e-07, "cross_section_cm²": {"150 K": 3.2e-14, "450 K": 1.6e-14}, "its_activation_energy_near_300_K_eV": -0.01}}, "hole_capture": {"reaction": "N_O–Si_Hf(0) + h⁺ → N_O–Si_Hf(+1)", "centre": "neutral", "energy_released_eV": {"HSE06": 2.6, "DD-r²SCAN": 2.75, "HISS": 3.13, "r²SCAN": 1.6}, "barrier_on_the_curves_eV": {"HSE06": 0.01, "DD-r²SCAN": 0.0, "HISS": 0.0}, "Marcus's_barrier_eV": {"HSE06": 0.03, "DD-r²SCAN": 0.03, "HISS": 0.02, "r²SCAN": 0.12}, "no_cross_section": "No usable electron–phonon coupling was obtained."}, "agreement_between_methods": {"the_level_lies": {"in the gap's lower half": "HSE06, DD-r²SCAN, HISS and r²SCAN"}, "the_lower_barrier_on_the_curves_is": {"neither, within 0.05 eV or both too high": "HSE06 and DD-r²SCAN", "the hole's": "HISS", "the electron's": "r²SCAN"}, "the_electron's_capture_is": {"not inverted": "HSE06, DD-r²SCAN, HISS and r²SCAN"}, "the_hole's_capture_is": {"not inverted": "HSE06, DD-r²SCAN, HISS and r²SCAN"}, "range_of_λ_among_the_hybrids_as_percent_of_its_mean": 14}, "atoms_in_HSE06": {"orbital_that_takes_the_carrier": "By Löwdin's projections at x = 0.5 and one k-point, which can make like atoms differ, it has 53% on N1 (mostly p) and 27% on O1 (mostly p), and 2% on the half of the atoms that is furthest from the defect.", "bonds_and_near_distances_that_change_most_Å_from_+1_to_0": ["O1–N1 1.489 → 2.356", "Zr1–N1 3.153 → 2.368", "O1–Zr3 3.250 → 2.920", "Zr2–N1 2.309 → 2.508", "O1–Hf2 2.150 → 1.998", "Zr1–O10 2.055 → 2.192"], "columns": "atom | place at x = 0, in Å from the defect's middle | move to x = 1, in Å | moments at x = 0 and 1, in μB | Bader charges likewise", "nearest_atoms": ["N1 | 0.45 0.11 -0.15 | -0.33 -0.59 -0.17 | 0.00 0.67 | -1.19 -1.52", "Si1 | -0.86 0.76 0.86 | 0.08 -0.10 -0.11 | 0.00 0.02 | 3.25 3.24", "O1 | 1.18 1.41 -0.25 | -0.09 0.26 -0.14 | 0.00 0.13 | -0.97 -1.28", "O2 | -1.51 2.00 0.00 | -0.02 -0.10 -0.07 | 0.00 0.00 | -1.56 -1.56", "O3 | -0.14 1.47 2.20 | 0.03 -0.04 -0.10 | 0.00 0.00 | -1.55 -1.55", "O4 | -1.86 -0.36 1.62 | 0.01 -0.02 -0.01 | 0.00 0.01 | -1.56 -1.54", "Zr1 | -1.09 -1.90 -2.02 | 0.09 0.10 0.10 | 0.00 0.03 | 2.72 2.72", "Hf1 | 2.00 -1.79 0.63 | -0.04 -0.02 -0.02 | 0.00 0.01 | 2.75 2.75", "Zr2 | 1.69 0.51 -2.06 | -0.02 0.07 0.07 | 0.00 0.03 | 2.69 2.71", "O5 | 0.59 -0.93 -3.11 | 0.05 0.05 -0.02 | 0.00 0.00 | -1.40 -1.40", "O6 | 0.73 -1.07 2.10 | 0.02 0.03 -0.01 | 0.00 0.01 | -1.33 -1.33", "O7 | 1.03 -3.33 -0.27 | 0.02 -0.08 0.03 | 0.00 0.01 | -1.39 -1.39", "O8 | 3.01 -0.52 -0.74 | -0.05 0.01 0.02 | 0.00 0.00 | -1.39 -1.40", "O9 | -2.38 -0.66 -0.86 | -0.12 -0.06 -0.02 | 0.00 0.01 | -1.34 -1.32", "Hf2 | 2.02 3.21 0.58 | -0.03 -0.01 -0.04 | 0.00 0.01 | 2.79 2.77", "Zr3 | -0.94 3.16 -1.98 | 0.03 -0.04 0.04 | 0.00 0.00 | 2.75 2.76", "O10 | -2.72 -2.90 -2.78 | 0.02 0.00 0.01 | 0.00 0.00 | -1.35 -1.36"]}, "curves_in_HSE06": {"columns": "x | Q in u½Å | the cell's energy in eV above its own minimum, of N_O–Si_Hf(+1) | of N_O–Si_Hf(0). Brackets mark a point that the curve leaves out, as one charge's electrons are changing their state there or before it, and a dash one that wasn't obtained.", "points": ["-0.42 | -1.80 | 2.671 | (5.567)", "-0.33 | -1.43 | 1.457 | (4.355)", "-0.24 | -1.03 | 0.639 | (3.541)", "-0.16 | -0.69 | 0.249 | (3.152)", "0.00 | 0.00 | 0.000 | (2.894)", "0.17 | 0.72 | 0.169 | 2.415", "0.33 | 1.43 | 0.552 | 1.530", "0.50 | 2.14 | 1.032 | 0.816", "0.67 | 2.86 | 1.540 | 0.347", "0.83 | 3.57 | 2.025 | 0.085", "1.00 | 4.29 | 2.455 | 0.000", "1.21 | 5.21 | 2.993 | 0.157", "1.41 | 6.05 | 3.665 | 0.650", "1.58 | 6.76 | (4.522) | 1.444", "1.74 | 7.46 | (5.733) | 2.643"]}, "host_crystal": {"primitive_cell_Å": ["0.0000 5.0511 0.0000", "-0.0077 0.0000 5.0781", "5.2654 0.0000 -0.0080"], "supercell_matrix": [[-2, 1, -1], [1, -2, -1], [-1, -2, 1]], "nearest_image_Å": 12.5, "means_over_directions_in_r²SCAN": {"optical_permittivity": 4.88, "static_permittivity": 23.6, "mean_longitudinal_optical_phonon_meV": 83}, "masses_of_one_band_and_valley_in_HSE06": {"electron": {"density_of_states": 1.8, "harmonic_mean": 1.8}, "hole": {"density_of_states": 2.5, "harmonic_mean": 1.7}}}, "notes_on_the_results": {"notes_with_values_in_HSE06_unless_they_name_another_method": ["In N_O–Si_Hf(+1), N has left its site.", "N_O–Si_Hf(+1) is never the lowest charge (a negative U), by at least 0.22 eV: +2 and -1 are equal at 2.20 eV from the valence band's edge, though their lowest states and its own aren't all on one kind of site.", "At the other charge's structure N_O–Si_Hf(+1) has a lower electronic state than the one whose values are given: by 0.64 eV in HSE06 (net spin 2 μB), 0.86 eV in DD-r²SCAN (net spin 2 μB), 0.90 eV in HISS (net spin 2 μB) and 0.49 eV in r²SCAN (net spin 2 μB).", "This N_O–Si_Hf(0) lies 0.18 eV above the lowest that was found at that charge, which lies on site 2 of O's 4 kinds (2 Hf and 1 Zr at a mean 2.11 Å in the crystal). The level between the two charges' lowest states, which needs a change of site, is at 2.41 eV from the valence band's edge.", "N_O–Si_Hf(0) is never the lowest charge (a negative U), by at least 0.43 eV: +2 and -1 are equal at 2.20 eV from the valence band's edge, though their lowest states and its own aren't all on one kind of site.", "In HSE06, DD-r²SCAN, HISS and r²SCAN an atom moves by over 0.6 Å, so one straight vibration describes the change only roughly."]}, "run_times": ["HSE06 relaxation and search for lower electronic states in our DFT code, 4 runs (144 atoms): 31 to 53 s each on one H100.", "HSE06 in our DFT code: both charges' relaxations, the points of both curves, and the searches for lower electronic states (144 atoms): 297 s on one H100.", "HSE06 relaxation of the perfect supercell, and band edges in the primitive cell, in our DFT code (144 atoms): 24 s on one H200.", "HSE06 electron–phonon couplings with the band edges in our DFT code (144 atoms): 112 s on one H100.", "DD-r²SCAN in our DFT code: both charges' relaxations, the points of both curves, and the searches for lower electronic states (144 atoms): 450 s on one H100.", "DD-r²SCAN relaxation of the perfect supercell, and band edges in the primitive cell, in our DFT code (144 atoms): 24 s on one H200.", "HISS in our DFT code: both charges' relaxations, the points of both curves, and the searches for lower electronic states (144 atoms): 374 s on one H100.", "HISS relaxation of the perfect supercell, and band edges in the primitive cell, in our DFT code (144 atoms): 34 s on one H200.", "r²SCAN in our DFT code: both charges' relaxations, the points of both curves, and the searches for lower electronic states (144 atoms): 1,607 s on 32 vCPUs (AMD EPYC 9755).", "r²SCAN relaxation of the perfect supercell, and band edges in the primitive cell, in our DFT code (144 atoms): 17 s on 32 vCPUs (AMD EPYC)."]}